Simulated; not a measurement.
{"formula": "Na2AgAs", "space_group": "Cmcm", "property": "Seebeck coefficient against doping and temperature", "of": {"carriers": "electrons"}, "method": {"name": "Boltzmann equation at a constant relaxation time, on r²SCAN's bands with spin–orbit coupling", "program": "The DFT code and BoltzTraP2 26.3.1", "known_error": "In our only tests with gaps over 1 eV in r²SCAN, on three oxides and TiCoSb, whose gaps reach 2.2 eV, it fell short of all 14 measured coefficients, typically by a third."}, "notes": ["BoltzTraP2 interpolated the bands from 453 k-points that symmetry leaves distinct, and misses further points near the edges by about 1 meV.", "Each mass is that of one parabolic band with as many electrons and the same conductivity or Seebeck coefficient. Those are of the electrons alone, and count the undoped crystal's own among them.", "The values without an axis are for grains of all orientations side by side.", "While one sign of carrier conducts, the coefficient depends on how the relaxation time changes with energy, and not on its length. The second set of values has scattering in proportion to the density of states, which in doped crystals missed measurements by more, nearly always falling short, and sometimes had the wrong sign.", "Doping only moves the Fermi level in the static crystal's bands, which is crude at 10²¹ per cm³. Phonon drag and polarons are left out, and whether the crystal can be so doped or so heated isn't calculated.", "The remaining notes are on the crystal's structure and ground state.", "A measured crystal that otherwise matches it is reported with a distortion to a lower symmetry, which the calculated one lacks."], "caution": "Some of these results are doubtful; see the notes after them.", "values": {"net_doping_per_cm3": [1e+18, 1e+19, 1e+20, 1e+21], "seebeck_coefficient_microvolt_per_K": {"300 K": [-442, -249, -97, -33], "600 K": [-547, -351, -174, -64], "900 K": [-576, -416, -230, -92]}, "seebeck_coefficient_with_scattering_by_density_of_states_microvolt_per_K": {"300 K": [-387, -196, -46, -6], "600 K": [-476, -280, -106, -23], "900 K": [-521, -337, -154, -40]}, "seebeck_coefficient_by_axis_microvolt_per_K": {"a": {"300 K": [-442, -248, -95, -20], "600 K": [-542, -346, -168, -47], "900 K": [-571, -406, -219, -80]}, "b": {"300 K": [-472, -278, -129, -30], "600 K": [-588, -392, -207, -59], "900 K": [-608, -447, -254, -89]}, "c": {"300 K": [-438, -245, -91, -36], "600 K": [-540, -344, -168, -68], "900 K": [-569, -411, -227, -95]}}, "conductivity_over_relaxation_time_1e18_per_ohm_m_s": {"300 K": [0.09, 0.9, 8.4, 65], "600 K": [0.084, 0.84, 8.0, 63], "900 K": [0.084, 0.77, 7.5, 62]}, "conductivity_over_relaxation_time_by_axis_1e18_per_ohm_m_s": {"a": {"300 K": [0.044, 0.44, 4.0, 26], "600 K": [0.04, 0.4, 3.7, 25], "900 K": [0.038, 0.36, 3.4, 24]}, "b": {"300 K": [0.027, 0.28, 3.4, 40], "600 K": [0.034, 0.34, 3.8, 39], "900 K": [0.04, 0.37, 3.9, 37]}, "c": {"300 K": [0.2, 2.0, 18, 130], "600 K": [0.18, 1.8, 16, 130], "900 K": [0.17, 1.6, 15, 120]}}, "undoped_seebeck_coefficient_microvolt_per_K": {"600 K": -354, "900 K": -282}, "undoped_seebeck_coefficient_with_scattering_by_density_of_states_microvolt_per_K": {"600 K": -708, "900 K": -510}, "undoped_seebeck_coefficient_by_axis_microvolt_per_K": {"a": {"600 K": -368, "900 K": -326}, "b": {"600 K": -413, "900 K": -317}, "c": {"600 K": -340, "900 K": -264}}, "undoped_conductivity_over_relaxation_time_1e18_per_ohm_m_s": {"600 K": 0.00051, "900 K": 0.026}, "undoped_conductivity_over_relaxation_time_by_axis_1e18_per_ohm_m_s": {"a": {"600 K": 0.00024, "900 K": 0.012}, "b": {"600 K": 0.0002, "900 K": 0.012}, "c": {"600 K": 0.0011, "900 K": 0.055}}, "undoped_carriers_of_each_sign_per_cm3": {"600 K": 4200000000000000.0, "900 K": 2.4e+17}, "fermi_level_above_the_conduction_band_bottom_eV": {"300 K": [-0.07, 0.0, 0.11, 0.38], "600 K": [-0.19, -0.07, 0.08, 0.37], "900 K": [-0.34, -0.17, 0.03, 0.35]}, "conductivity_mass_in_electron_masses": {"300 K": [0.31, 0.31, 0.33, 0.44], "600 K": [0.34, 0.34, 0.35, 0.44], "900 K": [0.36, 0.36, 0.38, 0.46]}, "seebeck_mass_in_electron_masses": {"300 K": [0.67, 0.67, 0.75, 1.1], "600 K": [0.76, 0.76, 0.82, 1.1], "900 K": [0.85, 0.85, 0.89, 1.1]}, "highest_power_factor_over_relaxation_time_1e10_W_per_m_K2_s": {"300 K": 8.3, "600 K": 28, "900 K": 53}, "doping_at_that_power_factor_per_cm3": {"300 K": 2e+20, "600 K": 3e+20, "900 K": 6e+20}, "seebeck_coefficient_at_that_power_factor_microvolt_per_K": {"300 K": -71, "600 K": -106, "900 K": -116}, "with_a_coefficient_of_at_least_100_microvolt_per_K": {"highest_power_factor_over_relaxation_time_1e10_W_per_m_K2_s": {"300 K": 7.9}, "doping_at_that_power_factor_per_cm3": {"300 K": 9e+19}, "seebeck_coefficient_at_that_power_factor_microvolt_per_K": {"300 K": -100}}, "gap_of_these_bands_eV": 1.01}, "structure": {"cell": {"a": 8.776, "b": 7.395, "c": 5.595}, "sites": [["Na", "8g", 0.1765, 0.355, 0.25], ["Ag", "4a", 0, 0, 0], ["As", "4c", 0, 0.7135, 0.25]], "relaxed_in": "r²SCAN", "starting_structure": "a measured one from the Crystallography Open Database"}, "ground_state": {"method": "r²SCAN", "program": "dft", "energy_above_hull_meV_per_atom": 0, "magnetic_order": "none"}, "notes_on_the_results": {"notes": ["The undoped crystal's own electrons and holes change the coefficient by 10 μV/K or more up to 10¹⁸ per cm³ at 900 K, and the second set's often at heavier doping and lower temperature too. Those values hang on the gap, and on giving electrons and holes the same relaxation time. r²SCAN usually makes a gap too narrow. HSE06 gives these bands a gap of 1.22 eV.", "The bands have a gap of 1.01 eV, against a gap of 1.03 eV without spin–orbit coupling.", "Within 0.3 eV of their bottom, the conduction bands have minima at Γ (one valley), at the zone-boundary point k = (1, 0, 0) (one valley, 0.01 eV higher) and at a point near k = (0.11, 0, 0) (2 valleys, 0.12 eV higher). Here k is in the reciprocal axes of the conventional cell. Valleys with a barrier of under 15 meV between them count as one.", "The undoped values hang on the gap, and the coefficient above all on the assumption that electrons and holes have the same relaxation time. At 600 K they hold only for a perfect crystal, since a real one's defects can outnumber so few carriers. At 300 K the gap is too wide for the sums to give them.", "The highest power factor is sought among the dopings of 10¹⁷ to 10²¹ per cm³ that give the coefficient the carriers' own sign, and leave the Fermi level within 0.5 eV of the gap. At 300 K its coefficient is under 100 μV/K in size, so the carriers' own conduction of heat would leave a poor thermoelectric.", "The remaining notes are on the crystal's structure and ground state.", "The crystal's relaxation began in space group C222_1 with 8 atoms in the primitive cell, and ended within 0.03 Å of the higher symmetry of space group Cmcm.", "At its size, the gap in r²SCAN is typically 20 to 40% too narrow, by our tests, and can be under half the real one."]}, "run_times": {"this_property": ["r²SCAN+SOC single point with band energies, 4 runs (8 atoms, 48 k-points): from 12 s (bands at 45 k-points) to 32 s (bands at 171 k-points) on 16 vCPUs (AMD EPYC), summing to 95 s.", "BoltzTraP2, band interpolation and Boltzmann transport (8 atoms, 8 bands, 453 irreducible k-points): 15 s on 4 vCPUs (AMD EPYC).", "BoltzTraP2, band interpolation and search for valleys (8 atoms, 8 bands, 453 irreducible k-points): 13 s on 4 vCPUs (AMD EPYC).", "Together these used 27 vCPU-minutes."]}}